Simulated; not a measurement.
{"what": "Modifying a surface, as before an etch: added O, on bare Ge(100), with buckled dimers (p(2×2))", "coverage": "12 O atoms in the cell, which is 9.4 per nm², or 3/2 for each (1×1) cell of the unreconstructed face", "series": "The coverage changes, through 1, 2, 4, 8, 12, 16 and 24 in the cell.", "method": "Plane-wave PAW DFT in our DFT code, with a smooth cutoff centred on 570 eV, a Γ-centred 3×3 mesh, a dipole correction, and Gaussian smearing of 0.02 eV, extrapolated to zero. Slabs and gases were relaxed in r²SCAN+rVV10. RPBE, rev-vdW-DF2 and HSE06 are single points on the r²SCAN+rVV10 structures and lattice, and of those only rev-vdW-DF2 has dispersion. The cell keeps the untreated lattice, so a modified layer can be strained. Energies have no zero-point, thermal or spin–orbit terms, and none is a barrier. Each slab's energy had a search for lower electronic states, spin-polarised ones included (a lighter one in HSE06). Each gas is the lowest of a few shapes, in each functional's own lowest spin, which needn't be the measured ground state.", "starting_surface": "Ge₅₆H₁₆, over 128.0 Å². The slab was cut from the bulk crystal, with 7 atomic layers and an H-capped back. The lowest 2 layers and their H are held. The p(2×2) buckling stands in for the real face's closely related c(4×2).", "search": "Basin hopping with short anneals, on the learned potentials PET-MAD-XS and PET-MAD-S (1.6), which have no spin, tried 11,444 structures, with the added atoms on the surface, in its bonds and beneath it. From the lowest, 200 more were tried on another learned potential. The lowest structures with other added elements were also tried here, first on a learned potential. The surface's own atoms could move, but none was added or lost. A structure didn't count if a molecule had come off, if two like added atoms had bonded, if one lay among the held atoms, or if it stood over 6 Å above the starting top. DFT calculated 19 of them and relaxed 16, with PET-MAD-S choosing the optimiser's steps. The lowest in this cell needn't be the real surface's form, nor one that it can reach.", "known_errors": "This kind's check against measurements passed for structures, and missed for energies and levels. In r²SCAN+rVV10, 25 bond lengths of adatoms on metals, Si and Ge were off by a mean 1.3% (0.03 Å), and the commonest site was right in all 30 layers, though for I on Ni(100) the lowest structure was a rebuilt one, and not the measured overlayer. It overbound H, O, Cl and I on metals by a mean 12% of the bond to the free atom (0.41 eV in 14 cases, against a mark of 8%), and by 28% in the four with a halogen. On those 14, rev-vdW-DF2 erred by 12% and RPBE by 5%. They take the lowest calculated coverage, which can be below the measured one. In r²SCAN+rVV10, eight changes of a work function, ionisation energy or electron affinity were off by a mean 38% (0.51 eV, against a mark of 25%), and 11 of 12 measured signs were right. The largest error was 87% (2.6 eV), for O on diamond, where the search found a rebuilt layer that the real surface needn't have. No binding energy was checked on a semiconductor. Against nine measured enthalpies of reactions among main-group gases, the bare electronic energies were off by a mean 2% (0.16 eV) in r²SCAN+rVV10, 8% in RPBE, 5% in rev-vdW-DF2 and 2% in HSE06. Against four of tungsten's fluorides, which also lack spin–orbit coupling, r²SCAN+rVV10 overbound by a mean 7% (0.9 eV). Removal energies haven't been checked against measurements, and aren't etch rates. They can jump by several eV between coverages, with how well the hole heals. Of about 1,600 whose remaining atoms another calculation also reached, a fifth were over 10% lower with the rest in its lowest known form. RPBE's removal energies can be far below the others'. In one test each on Si, TiN and HfO₂, relaxing the slabs in RPBE at its own volume raised them by 1, 5 and 19% (up to 0.65 eV), which closed under a fifth of that difference. A second search, twice as hard and from another seed, ended over 0.05 eV a cell above or below the first in 3 of 78 plain overlayers, and in 33 of 76 rebuilt layers. Those 33 differed by a median 3% of the mean reaction energy (0.04 eV), and four by over 10%. On the same structures and one k-point, VASP differed from our DFT code by a mean 0.7% in both 173 reaction energies (0.01 eV) and 100 removal energies (0.03 eV). Lower structures can still have been missed. A rebuilt layer's shift of levels depends on the structure that its search ended in, which all the methods share. In 76 such layers a second search moved it by a mean 22% (0.24 eV) in r²SCAN+rVV10, and by up to 2 eV, with a change of sign. It moved 78 plain overlayers' shifts by a mean 4%, and seven of those by 0.05 to 0.5 eV.", "lowest_structure_in_r²SCAN+rVV10": "Back bonds broken in the cell: 13. Added atoms that lie beneath a neighbour: 7. Atoms other than H, N, O, S and halogens that lie over 1.2 Å from the starting places that they best match: 4 Ge (up to 4.6 Å; 2 lifted by over 1.5 Å, and at most 3.2). New bonds among the surface's own atoms: 1 Ge–Ge.", "reaction_energies_eV (negative is downhill)": [{"reaction": "1/2 O₂(g) → O(surface)", "mean_from_the_starting_surface": {"r²SCAN+rVV10": -2.81, "RPBE": -2.37, "rev-vdW-DF2": -2.7, "HSE06": -2.63}, "methods_on_its_sign": "they agree", "mean_from_8_to_12_in_the_cell": {"r²SCAN+rVV10": -2.91, "RPBE": -2.37, "rev-vdW-DF2": -2.78, "HSE06": -2.71}}, {"reaction": "O(g) → O(surface)", "mean_from_the_starting_surface": {"r²SCAN+rVV10": -5.64, "RPBE": -5.26, "rev-vdW-DF2": -5.78, "HSE06": -5.35}, "methods_on_its_sign": "they agree"}, {"reaction": "H₂O(g) → O(surface) + H₂(g)", "mean_from_the_starting_surface": {"r²SCAN+rVV10": -0.33, "RPBE": -0.01, "rev-vdW-DF2": -0.28, "HSE06": -0.02}, "methods_on_its_sign": "too near zero to tell"}], "taking_off_an_atom": {"about": "The energy to take one atom of the surface into the gas, alone or with ligands from within 5 Å. PET-MAD-S ranked up to 12 unlike atoms that have enough within that reach, mostly with only their own and the nearest others, and DFT relaxed what the easiest of those left behind. That had no further search, so each value is an upper bound on its reaction's energy in this cell. A lone atom was taken from a modified site. Bonds and moves are net changes, since a like atom can drop into the hole. Only these products were tried.", "from_this_surface": [{"leaves_as": "Ge(g)", "its_unpaired_electrons_in_r²SCAN+rVV10": 2, "energy_eV": {"r²SCAN+rVV10": 4.92, "RPBE": 3.94, "rev-vdW-DF2": 4.49, "HSE06": 4.6}, "methods_on_the_sign": "they agree", "bonds_cut": {"Ge–O": 2}, "net_bonds_gained_by_the_rest": {"Ge–O": 2, "Ge–Ge": -2}, "atoms_tried": 10, "largest_move_of_the_rest_Å": 2.22}, {"leaves_as": "GeO(g)", "its_unpaired_electrons_in_r²SCAN+rVV10": 0, "energy_eV": {"r²SCAN+rVV10": 3.4, "RPBE": 2.39, "rev-vdW-DF2": 2.94, "HSE06": 3.12}, "methods_on_the_sign": "they agree", "bonds_cut": {"Ge–O": 2}, "net_bonds_gained_by_the_rest": {"Ge–O": 1, "Ge–Ge": -1}, "its_ligands": "It had 1 of its 1 ligand already.", "atoms_tried": 11, "largest_move_of_the_rest_Å": 1.43}], "from_the_starting_surface": [{"leaves_as": "Ge(g)", "its_unpaired_electrons_in_r²SCAN+rVV10": 2, "energy_eV": {"r²SCAN+rVV10": 5.17, "RPBE": 4.04, "rev-vdW-DF2": 4.58, "HSE06": 4.93}, "methods_on_the_sign": "they agree", "bonds_cut": {"Ge–Ge": 3}, "atoms_tried": 4, "largest_move_of_the_rest_Å": 0.74}]}, "the_modified_layer": {"about": "All in r²SCAN+rVV10, as means over each group. For the surface's own atoms, two numbers are the values before and after the modification. Bonds are judged by distance. A back bond joins two of the starting surface's atoms, other than H and terminal groups, and counts as broken once it's 25% longer or another atom has gone into it. ICOHP (more negative for a stronger covalent bond, and not a bond energy) and the bond order ICOBI come from our DFT code's own, still provisional projection, and compare only between bonds of the same elements. Bader's charges are left out where their basins are in doubt. Löwdin's depend on the projection, and show only trends.", "added_atoms": [{"atoms": "5 O, bonded to 2 Ge, with at least one of those over 0.6 Å above it", "height_over_those_Å": 0.01, "Bader_charge_e": -1.27, "Löwdin_charge_e": -0.72, "O–Ge": {"length_Å": 1.802, "range_Å": [1.76, 1.93], "ICOHP_eV": -7.04, "ICOBI": 0.83}}, {"atoms": "5 O, bonded to 2 Ge", "height_over_those_Å": 0.58, "Bader_charge_e": -1.27, "Löwdin_charge_e": -0.73, "O–Ge": {"length_Å": 1.792, "range_Å": [1.75, 1.85], "ICOHP_eV": -7.27, "ICOBI": 0.8}}, {"atoms": "2 O, bonded to 3 Ge, with at least one of those over 0.6 Å above it", "height_over_those_Å": -0.09, "Bader_charge_e": -1.29, "Löwdin_charge_e": -0.69, "O–Ge": {"length_Å": 1.949, "range_Å": [1.81, 2.12], "ICOHP_eV": -5.0, "ICOBI": 0.58}}], "lowest_and_highest_added_atom_over_the_starting_top_Å": [-1.08, 1.49], "mean_distance_to_the_nearest_like_added_atom_Å": {"O": 2.72}, "the_surface's_atoms": [{"atoms": "3 Ge, bonded to 1 O of the added atoms", "rise_Å": -0.05, "Bader_charge_e": [-0.06, 0.68], "change_of_Löwdin_charge_e": 0.47, "back_bonds_an_atom": {"before": 4.0, "kept": 2.7, "broken": 1.3, "new": {"Ge": 0.3}}, "kept_back_bonds": {"to": "Ge", "length_Å": [2.476, 2.478], "ICOHP_eV": [-4.94, -5.06], "ICOBI": [0.853, 0.819]}}, {"atoms": "6 Ge, bonded to 2 O of the added atoms", "rise_Å": 0.16, "Bader_charge_e": [0.02, 1.26], "change_of_Löwdin_charge_e": 0.84, "back_bonds_an_atom": {"before": 3.3, "kept": 1.7, "broken": 1.7}, "kept_back_bonds": {"to": "Ge", "length_Å": [2.477, 2.49], "ICOHP_eV": [-4.97, -5.0], "ICOBI": [0.873, 0.789]}}, {"atoms": "1 lifted Ge, bonded to 2 O of the added atoms", "rise_Å": 3.16, "Bader_charge_e": [0.03, 1.33], "change_of_Löwdin_charge_e": 0.68, "back_bonds_an_atom": {"before": 3.0, "kept": 0.0, "broken": 3.0}}, {"atoms": "2 Ge, bonded to 3 O of the added atoms", "rise_Å": 0.43, "Bader_charge_e": [0.1, 1.6], "change_of_Löwdin_charge_e": 1.13, "back_bonds_an_atom": {"before": 3.0, "kept": 0.5, "broken": 2.5}, "kept_back_bonds": {"to": "Ge", "length_Å": [2.528, 2.46], "ICOHP_eV": [-4.55, -5.24], "ICOBI": [0.847, 0.795]}}, {"atoms": "1 lifted Ge, bonded to 3 O of the added atoms", "rise_Å": 1.72, "Bader_charge_e": [0.03, 1.37], "change_of_Löwdin_charge_e": 0.65, "back_bonds_an_atom": {"before": 3.0, "kept": 0.0, "broken": 3.0}}], "broken_back_bonds_in_the_cell": 13}, "levels_eV": {"about": "The edges are the highest filled and lowest empty levels on the mesh, from the vacuum over the top face. The whole slab's are often states of its untreated back. They are a thin slab's, which may be surface states, and aren't the bulk's ionisation energy or electron affinity.", "edges": {"r²SCAN+rVV10": {"before": {"whole_slab": [-4.97, -4.65]}, "after": {"whole_slab": [-5.67, -4.57]}}, "HSE06": {"before": {"whole_slab": [-5.07, -4.41]}, "after": {"whole_slab": [-5.87, -4.4]}}}, "rise_of_the_vacuum_level_over_the_held_atoms'_potential": {"r²SCAN+rVV10": 0.65, "RPBE": 0.62, "rev-vdW-DF2": 0.64, "HSE06": 0.74}}, "other_structures": {"others_that_r²SCAN+rVV10_relaxed_to_within_0.01_to_0.2_eV_a_cell": 4, "some_with_other_sites_or_bonds (which needn't be the next lowest)": [{"r²SCAN+rVV10_energy_above_this_one_eV_a_cell": 0.49, "added_atoms": "6 O bonded to 3 Ge, with at least one of those over 0.6 Å above it; 4 O bonded to 2 Ge; 2 O bonded to 3 Ge. Broken bonds of the surface's own: 18. New ones: 2."}]}, "structure": {"about": "Relaxed in r²SCAN+rVV10, in Cartesian Å, and without its 48 deepest atoms.", "cell": [[11.313, 0.0, 0.0], [0.0, 11.313, 0.0], [0.0, 0.0, 29.0]], "added": ["O 9.21 9.05 13.17", "O 0.10 10.86 12.86", "O 4.79 0.95 12.41", "O 7.70 3.77 12.31", "O 6.90 10.27 12.17", "O 9.82 1.71 11.99", "O 4.78 3.76 11.75", "O 1.23 7.08 11.69", "O 7.61 7.59 11.38", "O 3.11 8.78 10.75", "O 2.83 2.47 10.74", "O 5.91 5.59 10.60"], "others": ["Ge 10.65 9.68 14.00", "Ge 6.26 4.85 12.55", "Ge 3.59 2.35 12.51", "Ge 2.42 8.27 12.32", "Ge 8.26 9.23 11.69", "Ge 10.98 0.46 11.40", "Ge 5.79 0.05 11.29", "Ge 8.78 2.94 11.19", "Ge 0.80 6.54 10.05", "Ge 4.57 4.33 10.04", "Ge 1.51 1.51 10.03", "Ge 9.81 10.08 9.98", "Ge 4.26 9.92 9.96", "Ge 10.27 4.57 9.95", "Ge 7.20 1.51 9.87", "Ge 6.97 6.90 9.87", "Ge 2.78 5.63 8.80", "Ge 11.20 8.45 8.71", "Ge 2.78 11.29 8.59", "Ge 0.07 2.88 8.56", "Ge 5.63 8.48 8.56", "Ge 8.58 5.63 8.53", "Ge 5.71 2.82 8.50", "Ge 8.47 0.05 8.44"]}, "run_times": ["r²SCAN+rVV10 relaxation of the starting surface in our DFT code, with other functionals' single points (72 atoms): 644 s on 16 vCPUs (AMD EPYC).", "r²SCAN+rVV10 relaxations of a gas in our DFT code, with other functionals' single points, 6 runs (1 to 3 atoms): 29 to 800 s each on 8 vCPUs (AMD EPYC).", "relaxations with the treatment undone, on the learned potential PET-MAD-S (1.6): 29 s on 16 vCPUs (AMD EPYC).", "r²SCAN+rVV10 relaxations of the surfaces that products leave behind, in our DFT code, with other functionals' single points (71 atoms): 2,861 s on 16 vCPUs (AMD EPYC).", "HSE06 single points in our DFT code, from r²SCAN+rVV10's states, 2 runs (71 to 84 atoms): 115 to 132 s each on one H200.", "basin hopping on the learned potentials PET-MAD-XS and PET-MAD-S (1.6), 2 runs (84 atoms): 1,577 to 1,632 s each on 16 vCPUs (AMD EPYC).", "random changes to structures, with no calculation: 6 s on 4 vCPUs (AMD EPYC).", "relaxations with a learned potential, and not DFT, 3 runs (84 atoms): 1 to 21 s each on one shared H100.", "r²SCAN+rVV10 relaxations of a coverage's candidates in our DFT code, with other functionals' single points (84 atoms): 5,157 s on 16 vCPUs (AMD EPYC).", "r²SCAN+rVV10 relaxations of the surfaces that products leave behind, in our DFT code, with other functionals' single points (82 atoms): 1,782 s on 32 vCPUs (AMD EPYC)."]}